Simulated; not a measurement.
{"formula": "LaIrSn2", "space_group": "Immm", "property": "Bader charges", "method": {"name": "r²SCAN, with Bader's analysis of the density", "program": "our DFT code", "known_error": "In our tests on over 100 crystals, our DFT code's and VASP's mean charges of an element differed by 0.01 e in the median, and by about 0.3 e at most, in perchlorates, where our DFT code's match a calculation with all the electrons."}, "notes": ["Sites are numbered by element in the order of the structure's list, and are given only where an element's atoms differ by 0.05 e or more.", "A Bader charge is not an oxidation state: in a salt it's usually smaller, and in an alloy it also counts how the atoms share the space.", "Our own script averages the atoms' charges, and gives any maximum of the density on a bond between two like atoms of a non-metal or metalloid to those atoms.", "Electrons between the atoms, as in an electride, count as an atom's unless the density has a maximum there.", "The values leave out spin–orbit coupling."], "structure": {"cell": {"a": 4.682, "b": 9.68, "c": 17.301}, "sites": [["La", "4g", 0, 0.235, 0], ["La", "4i", 0, 0, 0.209], ["Ir", "8l", 0, 0.2502, 0.3535], ["Sn", "4i", 0, 0, 0.4164], ["Sn", "4j", 0.5, 0, 0.081], ["Sn", "8l", 0, 0.339, 0.1984]], "relaxed_in": "r²SCAN", "starting_structure": "a calculated one from the Alexandria database"}, "values": {"mean_charges_e": {"La": 1.52, "Ir": -1.5, "Sn": -0.01}, "charges_of_unlike_sites_e": {"La1": 1.61, "La2": 1.44, "Sn1": 0.01, "Sn2": -0.44, "Sn3": 0.19}, "mean_basin_volumes_Å3": {"La": 22.9, "Ir": 26.1, "Sn": 24.5}}, "ground_state": {"method": "r²SCAN", "program": "our DFT code", "energy_above_hull_meV_per_atom": 0, "magnetic_order": "none"}, "run_times": {"this_property": ["Our DFT code, r²SCAN single point with Bader charges (16 atoms, 225 k-points): 23 s on 16 vCPUs (AMD EPYC)."]}}